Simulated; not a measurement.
{"formula": "CaSeO3", "space_group": "P2_1/m", "property": "refractive index and optical absorption", "method": {"name": "r²SCAN by independent particles, moved to HSE06's gap, without excitons, local fields, phonons or spin–orbit coupling", "program": "dft", "known_error": "In our tests on 54 crystals with direct gaps over 1.2 eV, it missed the refractive index measured below the gap by 3% on average, while Abbe numbers were about a quarter too high, and absorption near the edge was often only half the measured."}, "notes": ["Local fields, which are strong in a molecule or a molecular ion, would lower the index most along its bonds, and can halve the birefringence.", "Coordinates of k are in the reciprocal axes of the conventional cell.", "The remaining notes are on the crystal's structure and ground state.", "The gap in r²SCAN is typically 20 to 30% too narrow, by our tests."], "caution": "The crystal's structure or ground state is in some doubt; see the notes after the results.", "values": {"refractive_index_at_long_wavelengths": 1.88, "electronic_permittivity": 3.55, "refractive_index_at_589_nm": 1.92, "refractive_index_at_589_nm_by_polarisation": {"at 54° from c": 1.82, "along b": 1.94, "at 33° from a": 1.99}, "birefringence_at_long_wavelengths": 0.165, "birefringence_at_589_nm": 0.179, "abbe_number": 36, "onset_of_direct_absorption_at_1_per_μm_eV": 4.83, "onset_above_band_gap_eV": 0.02, "onset_of_direct_absorption_at_10_per_μm_eV": 5.38, "direct_absorption_at_589_nm_per_μm": 0, "efficiency_of_an_ideal_solar_cell_0.5_μm_thick_by_direct_absorption_percent": 0.0}, "structure": {"cell": {"a": 4.283, "b": 5.368, "c": 6.437, "beta": 111.17}, "sites": [["Ca", "2e", 0.1584, 0.25, 0.3118], ["Se", "2e", 0.4135, 0.25, 0.8482], ["O", "2e", 0.0588, 0.25, 0.9069], ["O", "4f", 0.3422, 0.0066, 0.6656]], "relaxed_in": "r²SCAN", "starting_structure": "a calculated one from the Alexandria database"}, "ground_state": {"method": "r²SCAN", "program": "dft", "energy_above_hull_meV_per_atom": 47, "magnetic_order": "none"}, "notes_on_the_results": {"notes": ["Every transition is moved up by 0.90 eV, which makes the least direct gap 4.82 eV, as in HSE06. That is also its band gap, to within 0.02 eV.", "The transition across r²SCAN's least direct gap, at a point near k = (0.5, 0.23, 0), is weak: its Kane energy 2|p|²/m is 0.45 eV, as a mean over polarisations. The first transition at that point whose mean Kane energy is 1 eV or more lies 1.02 eV higher.", "Some polarisation reaches 1 per μm at 4.82 eV, and at 5.28 eV all of them do, a spread of 0.46 eV. The first polarisation lies at 33° from a and the last at 54° from c, 90° apart.", "Up to 12 eV, the mean ε₂, smoothed by 0.1 eV, has peaks of 3.9 at 8.6 eV and 5.1 at 9.9 eV.", "The onsets share the error of HSE06's gap. In our tests on crystals other than halides to which it gave 4 to 6 eV, HSE06 missed 14 measured band gaps by 0.4 eV on average, nearly always too narrow, and 28 edges of absorption by as much, either way.", "The remaining notes are on the crystal's structure and ground state.", "The crystal lies 47 meV per atom above another structure of this formula, one from the Materials Project in space group P2_1/c."]}, "run_times": {"this_property": ["HSE06 single point with band energies (10 atoms, 40 k-points, bands at 6 k-points): 11 s on 16 vCPUs (AMD EPYC).", "r²SCAN single point with independent-particle optics (10 atoms, 144 k-points, 85 bands, k·p interpolation between the k-points): 85 s on 4 vCPUs (Intel Xeon).", "r²SCAN single point with independent-particle optics (10 atoms, 144 k-points, 1 k-point for the optics, 28 empty bands): 33 s on 4 vCPUs (Intel Xeon).", "Together these used 11 vCPU-minutes."]}}